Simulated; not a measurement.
{"formula": "HgIn2Te4", "space_group": "I-42m", "property": "a first look at the mean thermal expansion and, from orthorhombic up, each axis's", "method": {"name": "quasi-harmonic phonons in a learned potential, starting from the crystal as relaxed in r²SCAN+rVV10", "program": "the learned potential PET-OMat", "settings": {"potential": "PET-OMat"}, "run_in": "PET-OMat", "by_quantity": ["bulk modulus: PET-OMat, Reuss's bound at 300 K, on a structure that the potential relaxed and DFT didn't", "Grüneisen parameter: PET-OMat, quasi-harmonic to first order, on a structure that the potential relaxed and DFT didn't, at 300 K", "heat capacity: PET-OMat, quasi-harmonic to first order, at constant pressure, on a structure that the potential relaxed and DFT didn't, at 300 K", "linear thermal expansion: PET-OMat, quasi-harmonic to first order, on a structure that the potential relaxed and DFT didn't, at 300 K; a mean over directions"], "in_general": "The potential, not DFT, relaxes the crystal, whose phonons are calculated with it pulled and pushed. Grüneisen's relation gives the expansion, at the volume of 0 K. A potential's phonons can change erratically with strain. Which axis expands most is often wrong. The potential gives the forces and stresses. Our own scripts relax the crystal and take its compliance and force constants by finite differences, phonopy interpolates those, and the scripts sum over the modes.", "caveats": ["This first-order formula was chosen here over the full quasi-harmonic one because it matched measured expansions better, and this crystal may have been among those compared.", "Two orderings of Hg and In have been reported. This is the one in I-42m, and the one in I-4 is calculated apart."]}, "caution": "Some of these results are doubtful; see the notes after them.", "structure": {"cell": {"a": 6.217, "c": 12.663}, "sites": [["Hg", "2a", 0, 0, 0], ["In", "4d", 0, 0.5, 0.25], ["Te", "8i", 0.2794, 0.2794, 0.1131]], "relaxed_in": "r²SCAN+rVV10", "starting_structure": "a guess, made by ordering Hg and In as in a defect stannite, in the cell of an entry of the Crystallography Open Database"}, "values": {"mean_linear_thermal_expansion_at_300_K_by_a_learned_potential_in_10⁻⁶/K": 18.3, "mean_linear_thermal_expansion_from_300_to_1000_K_by_a_learned_potential_in_10⁻⁶/K": null, "mean_Grüneisen_parameter_at_300_K_by_a_learned_potential": 1.03, "thermal_pressure_coefficient_at_300_K_by_a_learned_potential_in_MPa/K": 1.13, "Reuss_bulk_modulus_at_300_K_by_a_learned_potential_in_GPa": "19.5 (and 20.9 at 0 K without vibrations)", "heat_capacity_at_constant_pressure_at_300_K_by_a_learned_potential_in_J/(K·mol_of_atoms)": 24.9, "thermal_expansion_along_a_at_300_K_by_a_learned_potential_in_10⁻⁶/K": 4.3, "thermal_expansion_along_b_at_300_K_by_a_learned_potential_in_10⁻⁶/K": 4.3, "thermal_expansion_along_c_at_300_K_by_a_learned_potential_in_10⁻⁶/K": 46.1}, "notes_on_the_results": {"notes": ["Thermal expansion, quasi-harmonic to first order, in the learned potential PET-OMat, which learned PBE. The potential itself relaxed the crystal, to 37.14 Å³ per atom, and every value here is for that structure, which DFT didn't relax. The phonons are on a dense mesh, with the crystal pulled and pushed a little. The axes are those of its cell in I-42m, with a = 6.34 and c = 12.92 Å. The values along them are very unsure: the length of our pulls alone can part two equivalent directions by 10 × 10⁻⁶/K, as it did when hcp Zr was treated as orthorhombic. It leaves out electrons, spins, defects, melting and other changes of phase, and any anharmonicity beyond the modes' shift with strain.", "At 300 K the mean linear coefficient is 18.3 × 10⁻⁶/K: 4.3 across c and 46.1 along c. The mean coefficient is 15.5 at 100 K, 17.8 at 200 K and 18.4 at 400 K. By 500 K its length along an axis has changed by over 1.7%, beyond which this first-order theory isn't trusted. At face value, and if the crystal stays solid, it gives an average of 18.5 from 300 to 1000 K, which isn't counted as a result. The modes and the stiffness are kept as at 0 K, so a real crystal's coefficient usually rises further when hot.", "At 300 K the coefficient is the mean Grüneisen parameter, 1.03, times the heat capacity, 1.09 J/(K cm³), over three times the bulk modulus, 20.6 GPa by Reuss's bound, all at the volume that zero-point motion gives at 0 K. The first two multiply to the thermal pressure coefficient, by which the pressure rises at fixed volume: 1.13 MPa/K.", "The lowest third of the modes, at 36 cm⁻¹ on average and with 45% of their kinetic energy on Te, have a Grüneisen parameter of 0.61, and add 3.7 × 10⁻⁶/K to the mean coefficient. For the middle third (92 cm⁻¹, 77% on Te) those are 1.59 and 9.4, and for the highest (146 cm⁻¹, 50% on Te) 0.91 and 5.2.", "If the cell were held, the thermal pressure would grow by 0.88 across c and 1.46 along c, in MPa/K. The compliances that turn that into strain, at the volume of 0 K, are S₁₁ + S₁₂ = 27.5, S₁₃ = −13.6 and S₃₃ = 48.0 per TPa.", "Zero-point motion changes the static crystal's volume by +0.39%, and warming to 300 K by a further +1.33%. That takes the bulk modulus from the static crystal's 20.9 GPa to 19.5. The heat capacity at 300 K is 24.4 J/(K·mol of atoms) at constant volume, and 24.9 at constant pressure."], "on_the_method": {"caveats": ["The phonons are on a dense mesh, with the crystal pulled and pushed a little. The axes are those of its cell in I-42m, with a = 6.34 and c = 12.92 Å. The values along them are very unsure: the length of our pulls alone can part two equivalent directions by 10 × 10⁻⁶/K, as it did when hcp Zr was treated as orthorhombic. It leaves out electrons, spins, defects, melting and other changes of phase, and any anharmonicity beyond the modes' shift with strain."]}}, "run_times": {"this_calculation": ["The learned potential PET-OMat, relaxation (7 atoms): 10 s on 4 vCPUs (AMD EPYC).", "The learned potential PET-OMat, relaxation, and quasi-harmonic phonons in supercells (7-atom unit cell): 85 s on 4 vCPUs (AMD EPYC).", "Together these used 6.3 vCPU-minutes."]}}